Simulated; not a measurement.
{"formula": "Pb3O(BO3)F", "space_group": "Pbcm", "property": "band gap", "method": {"name": "HSE06, without phonons or spin–orbit coupling, but for the values that name the coupling", "program": "dft", "known_error": "In our tests on 150 semiconductors to which it gave 1 to 4 eV, HSE06 missed the measured gap by 0.3 eV on average, and was up to about 1 eV too narrow in ionic ones."}, "notes": ["The change that spin–orbit coupling makes to the gap is from HSE06 made self-consistent with it.", "HSE06's band edges weren't searched for again with the coupling, so its gap with that may really be narrower.", "In our tests on five halides of Tl or Pb, HSE06's gap with the coupling was 0.4 to 1.0 eV narrower than the measured one."], "caution": "The crystal's structure or ground state is in some doubt; see the notes after the results.", "values": {"band_gap_eV": 3.15, "gap_type": "direct", "valence_top_at": "Γ", "conduction_bottom_at": "Γ", "least_direct_gap_eV": 3.15, "band_gap_with_spin_orbit_eV": 3.03, "least_direct_gap_with_spin_orbit_eV": 3.03}, "structure": {"cell": {"a": 7.541, "b": 6.449, "c": 11.978}, "sites": [["Pb", "4d", 0.1105, 0.0579, 0.25], ["Pb", "8e", 0.3349, 0.5326, 0.1052], ["B", "4c", 0.0237, 0.25, 0], ["O", "4c", 0.2066, 0.25, 0], ["O", "4d", 0.1907, 0.418, 0.25], ["O", "8e", 0.0671, 0.7047, 0.097], ["F", "4d", 0.4324, 0.7978, 0.25]], "relaxed_in": "r²SCAN+rVV10", "starting_structure": "a calculated one from the Materials Project"}, "ground_state": {"method": "r²SCAN+rVV10", "program": "dft", "energy_above_hull_meV_per_atom": 4, "band_gap_eV": 2.57, "band_gap_with_spin_orbit_eV": 2.45, "magnetic_order": "none"}, "notes_on_the_results": {"notes": ["The remaining notes are on the crystal's structure and ground state.", "The ground state's band edges weren't searched for again with spin–orbit coupling, so its gap with that may be too wide."]}, "run_times": {"this_property": ["HSE06 single point with band energies (36 atoms, 18 k-points, bands at 5 k-points): 29 s on 32 vCPUs (AMD EPYC).", "HSE06 single point (36 atoms, 8 k-points): 20 s on 16 vCPUs (AMD EPYC).", "HSE06+SOC single point (36 atoms, 8 k-points): 1.8 min on 32 vCPUs (AMD EPYC).", "Together these used 78 vCPU-minutes."]}}